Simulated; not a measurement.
{"property": "XPS core-level shifts at a defect", "host": "monoclinic HfO₂", "formula": "HfO2", "space_group": "P2_1/c", "defect": "Mg on a site of Hf next to Zr on a site of Hf", "symbol": "Mg_Hf–Zr_Hf(0)", "charge": 0, "series": ["Core-level shifts of Mg in monoclinic HfO₂", "Core-level shifts of Zr in monoclinic HfO₂", "Core-level shifts of the host's atoms around a guest on a site of Hf next to Zr on a site of Hf in monoclinic HfO₂"], "method": "Every value is calculated by DFT, and not measured, in the plane-wave PAW program VASP 6.6.1. The cell has 144 sites, on a lattice from r²SCAN in our DFT code, with one mean-value k-point, a cutoff of 410 eV and the PAW files Hf_sv_GW, Mg_GW, O and Zr_sv. The start is the lowest state of this charge in an earlier search of many sites, shapes and spins, in r²SCAN and HSE06. Its relaxation is in the meta-GGA r²SCAN, as a closed shell. That state's bonds, charges and core levels are used to choose at most three atoms, within 5.5 Å of the defect. On that structure, r²SCAN, the screened hybrid HSE06 and the GGA PBEsol give each one's binding energy as the difference of two total energies (ΔSCF), without and with a whole core hole. Its electron leaves the cell, the valence electrons relax, and the atoms and the other core electrons are held. The hole has no spin, and there is no spin–orbit coupling. Such an energy holds a constant of the PAW file, so only its shift is given, from a reference in the same supercell. Our own code aligns each cell with the perfect one by its far atoms' core levels, and takes out the potential of a charged defect's images, as Kumagai and Oba's point charges (Phys. Rev. B 89, 195205) in the crystal's calculated static permittivity. Bader charges are from critic2, with the smooth valence density summed in the whole density's basins, so they can differ from all-electron ones. The warm-ups start from neutral atoms' density, which in a charged cell draws a harmless warning from VASP's mixer (BRMIX).", "definitions": "A positive shift is to a higher binding energy. It's that between two peaks of one sample, with one Fermi level, in the limit of few defects. A defect that moves the Fermi level also moves all the peaks together, which isn't counted. A charged defect's own potential is counted, with no screening by free carriers or by a nearby defect of the other sign. The initial-state part is from the Kohn–Sham core level in the ground state, and the screening part is the rest, which is negative where the electrons screen the hole better than at the reference. The final state is the one that an SCF with a closed shell reached, and there are no satellites, widths or intensities. Few atoms lie beside a dilute defect, so a shift doesn't show that its peak could be seen. A small v is a vacancy.", "lab_check": "This method missed its lab check, whose mark was a mean miss of 25%. On 36 shifts of a host's atom with one or two known bonds changed, r²SCAN's mean miss was 0.63 eV, or 56% of the measured shifts' mean size (59% in HSE06 and 52% in PBEsol). Of the 34 that were measured at 0.3 eV or more, it gave 33 the right sign and 1 almost no shift, but it gave the smaller shift of Si–H in silicon the wrong sign. All are lines of O, C, Si, Ge or As, so no metal's line was checked, and none was measured at a lone defect in a bulk crystal. They are of the same bond at a surface, at an interface or in a film, where its strain, screening and charge differ. Our shift was too large in 13 of the 14 where our defect was charged (mostly O–H), and too small in 15 of the 22 where it was neutral. On 6 shifts between two forms of a guest, mostly in heavily doped or implanted samples, r²SCAN's mean miss was 2.55 eV (89%), with every sign right. Most of that miss is from two shifts in SiO₂ between forms of opposite charge, which it made about 2.5 times too large.", "known_error": "In our tests in r²SCAN, a cell about twice as large moved 35 shifts at 16 charged defects by a mean 0.02 eV (1.5% of their mean size) and at most 0.08, and 12 shifts at 6 neutral ones by a mean 0.04 eV (6%) and at most 0.15, at a deep defect in silicon. A cutoff of 600 eV with harder PAW files for the light elements moved 20 shifts by a mean 0.01 eV (0.7%). Like atoms' core levels in the perfect cells differ by up to 0.04 eV, and mostly by under 0.01, so a shift of under 0.1 eV means little. Searching 61 defects again, with three times the random moves, found a lower state at 7 of their 183 stable charges (4%).", "notes": ["In our test on one pair of gas molecules, the frozen core of this PAW file for Mg made the Mg 2p shift 13% larger than all-electron ΔSCF's in PySCF."], "lines": [{"line": "Mg 2p", "atom": "Mg1", "which": "the defect's own Mg", "neighbours_in_r²SCAN": "7 O at 2.03 to 2.33 Å", "Bader_charge_in_r²SCAN_e": 1.71, "against": "the line of Mg_Hf(-2) in the same crystal", "shift_eV": {"r²SCAN": 0.61, "HSE06": 0.64, "PBEsol": 0.57}, "agreement_between_methods": "The three methods agree on the sign. They span 0.07 eV, or 12% of their mean size.", "parts_in_r²SCAN_eV": {"initial_state": 0.61, "screening": 0.0}, "alignment_and_images_included_in_r²SCAN_eV": 0.39, "reference_sites_in_r²SCAN": [{"neighbours": "7 O at 2.01 to 2.49 Å", "Bader_charge_e": 1.71}]}, {"line": "Zr 3d", "atom": "Zr2", "which": "the defect's own Zr", "neighbours_in_r²SCAN": "7 O at 2.04 to 2.27 Å", "Bader_charge_in_r²SCAN_e": 2.65, "against": "the line of Zr_Hf(0) in the same crystal", "shift_eV": {"r²SCAN": 0.06, "HSE06": 0.07, "PBEsol": 0.03}, "agreement_between_methods": "The three methods agree that it's within 0.1 eV of zero. They span 0.04 eV.", "parts_in_r²SCAN_eV": {"initial_state": 0.08, "screening": -0.02}, "alignment_and_images_included_in_r²SCAN_eV": -0.1, "reference_sites_in_r²SCAN": [{"neighbours": "7 O at 2.05 to 2.26 Å", "Bader_charge_e": 2.66}]}, {"line": "O 1s", "atom": "O10", "which": "the O whose bonds the defect changes most, or one of several such, which is on or near a site of its own, 2.2 Å from the nearest part of the defect", "neighbours_in_r²SCAN": "1 O at 1.50 Å, 1 Hf at 2.19 Å, 1 Zr at 2.22 Å and 1 Mg at 2.27 Å", "Bader_charge_in_r²SCAN_e": -0.77, "against": "the line of O on the same kind of site in the perfect crystal", "note": "With the hole the lowest empty level lies only 0.14 eV in PBEsol above the highest filled one, at this k-point. So some charge may have fallen towards that hole, or another final state may lie close by, and this shift is less sure.", "shift_eV": {"r²SCAN": 2.41, "HSE06": 2.52, "PBEsol": 2.29}, "shift_from_the_mean_line_of_all_its_sites_eV": {"r²SCAN": 2.16, "HSE06": 2.26, "PBEsol": 2.06}, "agreement_between_methods": "The three methods agree on the sign. They span 0.23 eV, or 10% of their mean size.", "parts_in_r²SCAN_eV": {"initial_state": 2.36, "screening": 0.05}, "alignment_and_images_included_in_r²SCAN_eV": -0.08, "reference_sites_in_r²SCAN": [{"share": 0.5, "neighbours": "4 Hf at 2.14 to 2.25 Å", "Bader_charge_e": -1.35, "shift_from_the_mean_eV": 0.24}, {"is_this_atom's": true, "share": 0.5, "neighbours": "3 Hf at 2.04 to 2.14 Å", "Bader_charge_e": -1.29, "shift_from_the_mean_eV": -0.24}]}], "structure_in_r²SCAN": {"shape": "One Mg lies on a 7-fold site of Hf, with 7 O at 2.03 to 2.33 Å. One Zr lies on a 7-fold site of Hf, with 7 O at 2.04 to 2.27 Å. Those two atoms are 3.35 Å apart. Of the host's other atoms, these have drawn together: O–O from 2.79 to 1.50 Å. Of the host's other atoms, these have drawn apart: Hf–O from 2.14 to 2.96 Å.", "largest_force_eV_per_Å": 0.03, "triplet_above_the_closed_shell_at_this_structure_and_k_point_eV": 3.1, "nearest_and_most_shifted_atoms": {"columns": "atom, x, y and z (Å from the defect's middle), Bader charge (e), and initial-state shift (eV; Hf 4f, Mg 2p, O 1s and Zr 3d) from its own site in the perfect crystal, or for one of the defect's own atoms from its reference", "rows": ["Mg1 -1.289 0.127 -1.065 +1.71 +0.61", "Zr2 1.289 -0.127 1.065 +2.65 +0.08", "O3 -1.914 -1.167 -2.497 -1.38 -0.47", "O4 -0.009 -1.469 1.891 -1.30 +0.10", "O5 0.499 -0.806 -0.713 -1.32 -0.42", "O6 -0.095 1.805 -0.998 -0.74 +2.00", "O7 2.864 -1.202 0.155 -1.34 +0.15", "O8 -2.338 -1.230 0.173 -1.37 -0.31", "O9 1.917 1.386 2.519 -1.36 -0.07", "O10 -0.181 1.417 0.444 -0.77 +2.36", "O11 2.390 -1.148 2.758 -1.36 +0.03", "O12 2.431 1.473 -0.074 -1.34 +0.01", "O13 -2.781 1.473 0.002 -1.37 -0.39", "O14 -2.275 1.438 -2.717 -1.36 -0.19", "Hf15 -3.432 -2.226 -1.477 +2.65 -0.15", "Hf16 1.655 -2.232 -1.486 +2.63 -0.19", "O17 -0.806 1.674 3.232 -1.31 +0.22", "O18 0.864 3.493 -3.240 -1.31 +0.21"]}, "references": {"Mg_Hf(-2)": "One Mg lies on a 7-fold site of Hf, with 7 O at 2.01 to 2.49 Å.", "Zr_Hf(0)": "One Zr lies on a 7-fold site of Hf, with 7 O at 2.05 to 2.26 Å."}, "primitive_cell_Å": ["5.1136 0.0000 -0.0068", "0.0000 5.1816 0.0000", "-0.8647 0.0000 5.2237"], "supercell_matrix": [[-1, 2, -1], [1, 2, 1], [2, -1, -1]], "nearest_image_Å": 12.4}, "run_times": ["r²SCAN relaxation in VASP, with core levels and a triplet's single point, 3 runs (144 atoms): 491 to 1,211 s each on 16 vCPUs (AMD EPYC, Intel Xeon).", "r²SCAN relaxation of the perfect cell in VASP, with core levels and Bader charges (144 atoms): 341 s on 16 vCPUs (AMD EPYC).", "r²SCAN single point in VASP, and its Bader charges in critic2, 4 runs (144 atoms): 203 to 359 s each on 16 vCPUs (AMD EPYC, Intel Xeon).", "r²SCAN single points without a core hole and with each, in VASP, from a semilocal warm-up, 4 runs (144 atoms): 433 to 1,216 s each on 16 vCPUs (AMD EPYC, Intel Xeon).", "HSE06 single point without a core hole, in VASP, from a semilocal warm-up, 4 runs (144 atoms): 1,096 to 2,160 s each on 16 vCPUs (AMD EPYC, Intel Xeon).", "HSE06 single point with a core hole, in VASP, from a semilocal warm-up, 7 runs (144 atoms): 1,254 to 2,070 s each on 16 vCPUs (AMD EPYC, Intel Xeon).", "PBEsol single points without a core hole and with each, in VASP, from a semilocal warm-up, 4 runs (144 atoms): 219 to 549 s each on 16 vCPUs (AMD EPYC, Intel Xeon).", "PBEsol single point without a core hole, in VASP, from a semilocal warm-up (144 atoms): 222 s on 16 vCPUs (AMD EPYC)."]}